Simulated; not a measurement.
{"formula": "Cs8Au3HBr4", "space_group": "R-3m", "property": "electric field gradients and quadrupole couplings", "method": {"name": "r²SCAN+rVV10", "program": "dft", "known_error": "These runs use's own PAW data, which differ from the ground state's."}, "notes": ["The gradients are for atoms at rest. Vzz is the tensor's principal value of largest size. A coupling is the size of eQVzz/h, for the isotope's tabulated quadrupole moment Q (Stone, IAEA, INDC(NDS)-0833, 2021). A site's number counts its element's sites in the structure's order.", "Spin–orbit coupling is left out, which can move the gradients at and beside Au. In our tests it moved some heavy elements' by next to nothing, and Bi's in Bi₂Se₃ by over half.", "Our tests had no ²H.", "The remaining notes are on the crystal's structure and ground state.", "In our tests on compounds of Rh, Ir, Pd, Pt or Au with oxygen or a halogen, the gap in r²SCAN+rVV10 was typically 30 to 50% narrower than HSE06's, which may itself be too wide."], "caution": "Some of these results are doubtful; see the notes after them.", "values": {"sites": {"Cs1": {"Vzz_1e21_V_per_m2": -0.099, "asymmetry": 0.0, "isotope": "133Cs", "quadrupole_coupling_size_MHz": 0.0082, "highest_NQR_line_MHz": 0.0018}, "Cs2": {"Vzz_1e21_V_per_m2": -0.29, "asymmetry": 0.08, "isotope": "133Cs", "quadrupole_coupling_size_MHz": 0.024, "highest_NQR_line_MHz": 0.005}, "Au": {"Vzz_1e21_V_per_m2": -0.83, "asymmetry": 0.88, "Vzz_axis": "at 47° to its shortest bond (to Cs)", "isotope": "197Au", "quadrupole_coupling_size_MHz": 11.0, "highest_NQR_line_MHz": 6.17}, "H": {"Vzz_1e21_V_per_m2": 0.0}, "Br1": {"Vzz_1e21_V_per_m2": 0.24, "asymmetry": 0.0, "isotope": "79Br", "quadrupole_coupling_size_MHz": 1.77, "highest_NQR_line_MHz": 0.883}, "Br2": {"Vzz_1e21_V_per_m2": -0.61, "asymmetry": 0.81, "isotope": "79Br", "quadrupole_coupling_size_MHz": 4.54, "highest_NQR_line_MHz": 2.51}}}, "structure": {"cell": {"a": 10.042, "c": 24.769}, "sites": [["Cs", "6c", 0, 0, 0.2496], ["Cs", "18h", 0.1609, 0.8391, 0.58], ["Au", "9d", 0.5, 0, 0.5], ["H", "3b", 0, 0, 0.5], ["Br", "3a", 0, 0, 0], ["Br", "9e", 0.5, 0, 0]], "relaxed_in": "r²SCAN+rVV10", "starting_structure": "a calculated one from the Alexandria database"}, "ground_state": {"method": "r²SCAN+rVV10", "program": "dft", "energy_above_hull_meV_per_atom": 76, "magnetic_order": "none"}, "notes_on_the_results": {"notes": ["By Löwdin's projections in the DFT code, Au's d orbitals hold 9.82 electrons, and dxy + dx²−y² − (dxz + dyz)/2 − dz² is 0.00, with z along the axis of Vzz. These counts move charge from anions to cations, so they compare only between sites with like neighbours, and to about 0.03 electron. A positive imbalance makes Vzz more positive, but uneven p orbitals, which aren't counted, often outweigh it.", "At H, Vzz is under 0.005 in size, and is counted as zero.", "The gradient at Au is less sure than the known error says. Those of linear gold(I) were 11 to 38% too small, and those of square-planar gold(III) up to 1.9 mm/s off, most of all where the measured one is near zero.", "Where the asymmetry is near 1, Vzz's sign and axis say little."]}, "run_times": {"this_property": ["r²SCAN+rVV10 single point with electric field gradients (16 atoms, 4×4×4 k-mesh): 55 s on 4 vCPUs (Intel Xeon).", "r²SCAN+rVV10 single point (16 atoms, 4×4×4 k-mesh): 70 s on 4 vCPUs (Intel Xeon).", "Together these used 8.3 vCPU-minutes."]}}